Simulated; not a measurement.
{"formula": "VCl2F2", "space_group": "P2/c", "property": "band gap", "method": {"name": "HSE06, without phonons or spin–orbit coupling", "program": "dft", "known_error": "In our tests on 44 magnetic insulators of 3d metals, HSE06 missed the measured gap, mostly an edge of absorption, by 0.7 eV on average, and was usually too wide."}, "notes": ["The least direct gap is taken within one spin.", "HSE06's band edges were sought on its k-mesh, at points where the ground state's bands lie at or near their edges, and where its own levels pointed to a narrower gap. So a place that symmetry doesn't fix is usually taken from those bands, and is only rough.", "HSE06 can hold up moments and open a false gap in a compound that is really a metal, as many with one d electron or a mixed valence are.", "Coordinates of k are in the reciprocal axes of the conventional cell.", "The remaining notes are on the crystal's structure and ground state.", "r²SCAN+U+rVV10 can choose the wrong magnetic order, or give one to a crystal that really has none.", "A U can give moments to a compound with one d electron that really has none, as it does the metal SrVO₃, and VO₂, whose ions really pair."], "caution": "The crystal's structure or ground state is in some doubt; see the notes after the results.", "values": {"band_gap_eV": 2.07, "gap_type": "indirect, but nearly direct", "valence_top_at": "near k = (0.54, 0.5, −0.43)", "conduction_bottom_at": "zone-boundary point k = (0, 0.5, 0)", "least_direct_gap_eV": 2.09, "least_direct_gap_at": "near k = (0.55, 0.5, −0.41)", "sizes_of_the_largest_moments_within_atomic_spheres_μB": {"V": 0.83}}, "structure": {"cell": {"a": 5.316, "b": 7.461, "c": 4.844, "beta": 99.19}, "sites": [["V", "2e", 0, 0.1352, 0.25], ["Cl", "4g", 0.2615, 0.3267, 0.4678], ["F", "4g", 0.1896, 0.0717, 0.9664]], "relaxed_in": "r²SCAN+U+rVV10 (U = 1 eV on V)", "starting_structure": "a calculated one, made by putting other elements into a structure from the Materials Project or the Crystallography Open Database and relaxing it with the learned potential PET-OMat"}, "ground_state": {"method": "r²SCAN+U+rVV10", "program": "dft", "energy_above_hull_meV_per_atom": 33, "band_gap_eV": 0.72, "magnetic_order": "ferromagnetic", "kind_of_order_is_decided_in_this_method": false}, "notes_on_the_results": {"notes": ["Both edges belong to the majority spin.", "The remaining notes are on the crystal's structure and ground state.", "The magnetic order is undecided, since the lowest states are too close to rank with confidence.", "The gap depends on the order: in r²SCAN+U+rVV10 and on the same k-points, another state, with opposed spins and no net moment, has a gap that is 0.07 eV wider."]}, "run_times": {"this_property": ["HSE06 single point with band energies (10 atoms, 40 k-points, bands at 8 k-points, spin-polarised): 46 s on 16 vCPUs (Intel Xeon)."]}}